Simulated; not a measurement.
{"material": "amorphous Al₇₅Mg₂₅ oxynitride with 10% N", "nominal_atomic_percent": {"Al": 32.47, "Mg": 10.82, "N": 5.67, "O": 51.03}, "how_its_cells_were_made": "The learned potential PET-MAD-S 1.6 cooled 6 melts of about 97 atoms (starting temperature 3100 to 3600 K) at 69 to 80 K/ps, with its pressure corrected to DFT's, to 45% of their starting temperature, and then to 300 K in a few ps. VASP, in r²SCAN+rVV10 without spin, then relaxed each glass's atoms and volume at 0 K. Springs kept the hot anions from pairing. So fast a quench leaves more disorder than a real glass has, and the composition may really crystallise or unmix.", "cell": "Number 2 of 6. One cell's values scatter about the glass's.", "atoms_in_the_cell": {"Al": 31, "Mg": 10, "N": 5, "O": 49}, "structure": {"method": "A learned potential's quench, last relaxed in r²SCAN+rVV10 by our DFT code.", "cubic_cell_side_angstrom": 10.117, "positions_angstrom": {"Al": [[9.82, 7.07, 0.84], [2.67, 10.04, 3.95], [7.51, 4.98, 7.75], [10.06, 9.41, 3.39], [0.67, 1.33, 6.26], [2.93, 0.03, 8.13], [5.11, 1.77, 7.6], [8.03, 1.03, 8.27], [0.2, 4.58, 4.55], [5.2, 9.55, 2.09], [6.97, 8.25, 9.56], [0.8, 4.35, 1.49], [4.71, 5.75, 8.63], [7.34, 1.03, 2.6], [7.86, 8.08, 3.16], [2.93, 4.8, 4.01], [6.61, 2.87, 10.11], [2.26, 0.17, 0.87], [4.21, 8.03, 9.93], [7.78, 5.38, 0.8], [5.41, 3.96, 5.93], [1.84, 5.55, 9.48], [7.37, 5.4, 3.78], [7.86, 2.8, 5.49], [9.81, 6.8, 7.88], [9.47, 1.41, 0.82], [4.77, 7.41, 4.27], [2.72, 3.92, 6.99], [8.04, 10.1, 5.42], [3.95, 2.01, 3.02], [7.58, 7.58, 5.76]], "Mg": [[2.55, 7.43, 2.29], [4.78, 4.94, 1.68], [5.04, 8.49, 7.15], [0.35, 7.27, 4.93], [9.93, 3.42, 8.2], [5.24, 0.44, 5.1], [2.54, 6.93, 6.78], [0.06, 9.55, 8.84], [3.38, 2.85, 9.78], [0.48, 2.12, 3.27]], "N": [[2.99, 5.43, 8.06], [4.33, 9.09, 3.67], [6.65, 7.04, 4.18], [8.13, 6.59, 7.17], [8.87, 8.69, 4.69]], "O": [[7.48, 4.38, 9.51], [8.87, 1.02, 6.59], [8.28, 3.56, 7.07], [1.57, 5.58, 5.16], [3.6, 1.36, 4.62], [7.36, 1.29, 4.41], [3.1, 0.92, 9.65], [5.06, 3.53, 0.28], [2.5, 1.04, 2.39], [9.24, 0.69, 2.61], [0.27, 5.26, 8.59], [3.76, 6.23, 3.29], [5.95, 2.28, 6.17], [9.43, 8.05, 2.28], [5.75, 4.84, 7.45], [3.89, 3.71, 2.91], [9.43, 5.34, 1.29], [6.79, 4.15, 4.84], [6.77, 5.0, 2.16], [3.28, 8.45, 8.46], [5.61, 8.98, 0.41], [7.65, 1.91, 1.08], [3.73, 4.2, 5.52], [4.27, 6.27, 0.23], [9.09, 5.77, 4.19], [5.68, 7.37, 8.61], [1.34, 4.16, 3.21], [7.81, 7.09, 0.44], [1.33, 0.27, 7.49], [8.02, 9.49, 8.82], [3.2, 8.81, 1.1], [4.23, 7.3, 5.91], [3.76, 2.78, 7.85], [4.41, 0.24, 7.13], [0.96, 0.67, 4.63], [1.53, 8.59, 3.6], [0.58, 0.08, 0.52], [9.46, 3.04, 4.67], [6.67, 9.21, 6.11], [1.47, 6.39, 0.99], [9.35, 1.75, 9.13], [6.96, 9.41, 2.52], [0.11, 2.77, 1.5], [5.4, 1.23, 2.36], [0.75, 7.62, 6.77], [1.98, 4.01, 0.21], [1.19, 2.98, 6.77], [6.47, 1.74, 8.72], [10.12, 7.72, 9.36]]}}, "density": {"method": "The volume that VASP's r²SCAN+rVV10 gave after the learned potential's quench.", "known_error": "It was 4% from the measured density (root mean square) in 45 oxide glasses and dense films.", "g_per_cm3": 3.1}, "thermal_conductivity": {"method": "Calculated by the harmonic theory of Allen and Feldman, in r²SCAN+rVV10 without spin, by our plane-wave PAW DFT code. That relaxed the cell's atoms again at its volume, to 0.003 eV/Å, and found its force constants by perturbation theory, at 500 eV and Γ. They were interpolated to 4×4×4 wavevectors, with the long-ranged forces of the Born charges. A mode's diffusivity sums its couplings to the others by the heat flux, and we gave that sum's delta function a Gaussian's standard deviation of 1.6 meV, which is four spacings of the lower half of the modes. The modes have Bose–Einstein statistics, and the structure is frozen at every temperature. Anharmonicity, the long free paths of sound waves, any electrons' heat and a film's interfaces are left out.", "known_error": "It usually reads low, and it failed its check on films. For about 55 bulk oxide glasses at room temperature, it gave a median 0.8 of the measured value, and 0.65 to 1.1 for eight in ten. About a quarter of those were measured as diffusivities, which we multiplied by our own heat capacities. For 19 oxide and nitride films the median was 0.8 too, but that range was 0.5 to 1.6, and it predicted the changes between one laboratory's films no better than assuming none. In–Zn and In–Ga–Zn oxides read 0.45 to 0.75, and no oxide of Hf or Zr could be checked. Other temperatures are nearly unchecked, and the cold values can be much lower still, as Si₃N₄'s was at 100 K.", "at_300_k_w_per_m_k": 1.58, "along_x_y_and_z_at_300_k_w_per_m_k": [1.65, 1.57, 1.51], "by_temperature_w_per_m_k": {"100 K": 0.619, "150 K": 0.976, "200 K": 1.24, "250 K": 1.44, "300 K": 1.58, "400 K": 1.75, "500 K": 1.86, "600 K": 1.92}}, "dielectric_response": {"method": "Perturbation theory in r²SCAN+rVV10 by our DFT code, on a shifted 2×2×2 mesh, with the ions' part from the harmonic modes at Γ. One soft mode can dominate that part in a cell.", "known_error": "These weren't themselves checked against measurements. In 356 oxide cells both constants were a median 2% above those of a method in VASP, whose static constant erred by about 25% against measured oxides. That one was 1.6 to 1.8 times too high for five of nine films with much La or Zr, and only 0.4 to 0.6 of the four highest measured constants, those of Nb₂O₅, SrTa₂O₆, LaLuO₃ and a bismuth borate.", "electronic_dielectric_constant": 2.97, "static_dielectric_constant": 11.9, "mean_born_charges_e": {"Al": 2.67, "Mg": 2.01, "N": -2.15, "O": -1.88}}, "run_times": ["r²SCAN+rVV10 relaxation, perturbation theory with a field and Allen–Feldman sums in our DFT code (95 atoms): 295 s on 16 vCPUs (AMD EPYC)."]}